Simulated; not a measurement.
{"title": "On GaN(0001), with three Cl for every four top Ga atoms, one Ga atom takes 2 SCH₃ in exchange for the surface's halide", "sort": "ligand exchange", "process": "A model of a step in thermal atomic layer etching. Materials and reagents are varied systematically, so this pair needn't be a known or workable etch.", "surface": "GaN(0001), with three Cl for every four top Ga atoms. The reacting atom is one of the top Ga atoms, chosen for its bonds to Cl. It starts with 3 N and 2 Cl as neighbours, of which no Cl is terminal.", "notation": "Each energy is that of its equation's right side less the left, so it's negative where energy is released. What isn't in square brackets is a gas.", "series": [{"series": "On chlorides, heavier halides and chlorinated surfaces, a metal atom takes 2 SCH₃ in exchange for the surface's halide", "what_changes": "the surface", "here": "GaN(0001), with three Cl for every four top Ga atoms"}, {"series": "On GaN(0001), with three Cl for every four top Ga atoms, one Ga atom takes 2 of an anionic ligand in exchange for the surface's halide", "what_changes": "the ligand", "here": "SCH₃"}, {"series": "On GaN(0001), with three Cl for every four top Ga atoms, one Ga atom takes one SCH₃ after another", "what_changes": "their number", "here": 2}], "method": {"slab": "The slab was cut from the bulk crystal, with 4 bilayers, and H on three in four of the back's N atoms, which fills its bands. The lowest 2 bilayers and those H are held. For this record DFT relaxed all but the 57 held atoms of the slab's 114 (Ga₄₈N₄₈H₉Cl₉), in a periodic cell of 11.01 by 11.01 Å at 120° (1.05 nm²) that is 32.5 Å high.", "dft": "Plane-wave PAW DFT in our DFT code, with a cutoff of 570 eV (around which the plane waves fade out), a 2×2 mesh of k-points shifted from Γ by 0.5 and 0.5 of a step, Gaussian smearing of 0.02 eV and a dipole correction. Each gas is one molecule in a box, at the same cutoff. Structures were converged on r²SCAN+rVV10's own forces, to 0.03 eV/Å unless a doubt says otherwise, by our optimiser, in which a learned potential only chooses the next point. Each energy is then a single point with a search for lower electronic states, magnetic ones included. The values in HSE06-D3(BJ), rev-vdW-DF2, RPBE and ωB97M-V are such single points on r²SCAN+rVV10's structures, and not those methods' own minima or saddles. RPBE has no dispersion term, so can put a state that dispersion binds, as it does a large adsorbed molecule, far too high.", "search": "Each changed surface was searched with the potential PET-MAD-S 1.6, learned from r²SCAN without spin, with D3(BJ) added, in 144 to 432 relaxations from random starts, short hot dynamics, ligands placed anew and hops of anions. Only forms in which every ligand is whole and bonded to the reacting atom, and no other metal atom has moved by over 1.6 Å, were counted. Those counts include a deeper search, from new starts and with more moves of anions, for the surface with 2 SCH₃ on its Ga atom and 2 Cl fewer. Molecules' shapes and spins were searched with the learned potential OrbMol-v2. DFT relaxed the lowest one or few of each, and its own lowest is given. A lower form may exist."}, "known_errors": ["This sort missed our check against the temperatures at which chlorosilanes and TiCl₄ begin to etch fluoride powders, which tests only an order. Over 17 cases, the energy of an atom's whole removal from one flat face in r²SCAN+rVV10 put 28 of 38 like pairs (74%) in the measured order, where the mark was 75% and chance gives 50%. Those cases rest on seven slabs, and no other ligand or sort of surface was tested.", "A search with twice the effort and another seed led DFT to a form of one of the changed surfaces over 0.1 eV lower in 11 of 46 repeated cases (by up to 1.33 eV). Those repeats were made without any deeper search. On halides, slabs with 1.5 to 2.1 times the atoms changed 12 cases' energies by 0.076 eV on average (2.1% of their mean size), and by at most 0.22. VASP, on the same structures and where it found the same total moments, changed 26 cases' energies by 0.035 eV on average (1.3% of their mean size), and by at most 0.18. A finer k-mesh changed 24 cases' energies by 0.007 eV on average (0.2% of their mean size), and by at most 0.08.", "With two or more ligands on the atom, one search alone can miss a far lower form. ", "Molecules and crystals passed our check of the changes between like cases, against measured or tabulated enthalpies, which include the vibrations that these energies lack. r²SCAN+rVV10's mean errors, with their shares of the enthalpies' mean size, were 0.17 eV (5%) for 19 sublimations of halides, 0.10 eV (9%) for 13 gaseous dimers and adducts, 0.31 eV (33%) for 9 gas reactions that each exchange two to four F for Cl (half of it from InF₃ alone) and 0.33 eV (35%) for 4 reactions that form gaseous acetylacetonates. In the first two groups its values mostly lie above the enthalpies. On r²SCAN+rVV10's structures the four shares were 4, 8, 50 and 52% in HSE06-D3(BJ); 11, 10, 39 and 46% in rev-vdW-DF2; 43, 42, 41 and 53% in RPBE; 4, 5, 35 and 24% in ωB97M-V.", "Energies are electronic ones, extrapolated to no smearing, with no zero-point, thermal or entropy terms and no spin–orbit coupling. They hold for this slab and coverage, and the slab's size wasn't varied for this case.", "These are differences between minima. No barrier was calculated, nor any decomposition of the ligands, and each gas is the one written molecule, though some would condense or form larger ones."], "doubts": ["The slab is undoped, so the field of the crystal's spontaneous polarisation isn't screened by carriers."], "values": [{"quantity": "energy to take up the last ligand from its acid", "definition": "[the surface with 1 SCH₃ on its Ga atom and 1 Cl fewer] + CH₃SH → [the surface with 2 SCH₃ on its Ga atom and 2 Cl fewer] + HCl", "eV": {"r²SCAN+rVV10": 0.14, "HSE06-D3(BJ)": 0.02, "rev-vdW-DF2": 0.12, "RPBE": 0.42, "ωB97M-V": 0.17}, "agreement": "The 4 methods with dispersion agree on the sign, and span 0.15 eV, or 107% of r²SCAN+rVV10's value. RPBE, without dispersion, has the same sign as r²SCAN+rVV10."}], "notes": ["In the search for the surface with 2 SCH₃ on its Ga atom and 2 Cl fewer, the learned potential met a form 0.11 eV below its own lowest, in which a ligand was no longer bonded to the reacting atom, and which DFT didn't calculate. That form was passed over, so the state may be metastable.", "With 2 SCH₃, 4 of the surface's own Cl have gone to new sites, and that state's energy includes this, on which the methods can differ much.", "With 2 SCH₃, a ligand is mainly bonded to a neighbouring Ga atom."], "states": {"about": "All of these are r²SCAN+rVV10's, unless a key names another method. An atom's number is its place in the cell, and a bonded neighbour is any atom within about 1.3 times the sum of the covalent radii. A slab's gap and edges are those of the whole thin slab at its k-points, surface states and underside included, so they aren't the material's own. Those points omit Γ, so they can overstate even the slab's gap, and serve only to compare states. The dipole is the whole cell's, and is positive where its positive end is on top. Numbers differ from state to state. Positions are those of the reacting atom, its ligands and their bonded neighbours, or of the atoms around a vacancy, with the vacuum along +z.", "each": [{"state": "the starting surface", "formula": "Ga₄₈N₄₈H₉Cl₉", "bonded_neighbours_Å": {"Ga90": "N74 1.95, N78 1.97, N81 1.98, Cl111 2.58, Cl107 2.64"}, "bonds_that_tie_it_to_the_surface_Å": {"Ga90": [1.95, 1.97, 1.98, 2.58, 2.64]}, "bader_charges_e": {"Ga90": 1.68}, "gap_eV": {"r²SCAN+rVV10": 3.03, "HSE06-D3(BJ)": 3.75}, "band_edges_from_the_vacuum_eV": {"r²SCAN+rVV10": {"highest_filled": -7.92, "lowest_empty": -4.89}, "HSE06-D3(BJ)": {"highest_filled": -8.5, "lowest_empty": -4.75}}, "dipole_e_Å": -2.03, "positions_Å": "N74 3.71 -0.10 14.73; N78 3.63 3.10 14.79; N81 6.39 1.68 14.70; Ga90 4.57 1.50 15.44; Cl107 2.76 0.96 17.29; Cl111 6.00 0.35 17.26"}, {"state": "the surface with 1 SCH₃ on its Ga atom and 1 Cl fewer", "formula": "Ga₄₈CH₁₂N₄₈SCl₈", "other_starts_relaxed_by_dft_lie_higher_by_eV": [0.13, 0.15, 0.15], "bonded_neighbours_Å": {"Ga90": "N74 1.95, N78 1.97, N81 1.99, S114 2.38"}, "bonds_that_tie_it_to_the_surface_Å": {"Ga90": [1.95, 1.97, 1.99]}, "ligands'_bonds_to_metal_atoms_Å": ["SCH₃: S114–Ga90 2.38, S114–Ga93 2.37"], "rise_from_its_starting_place_Å": -0.01, "bader_charges_e": {"Ga90": 1.61, "S114": -0.5, "sum over the ligands": -0.35}, "gap_eV": {"r²SCAN+rVV10": 2.94, "HSE06-D3(BJ)": 3.62}, "dipole_e_Å": -1.74}, {"state": "the surface with 2 SCH₃ on its Ga atom and 2 Cl fewer", "formula": "Ga₄₈C₂H₁₅N₄₈S₂Cl₇", "other_starts_relaxed_by_dft_lie_higher_by_eV": [0.0, 0.13, 0.14], "bonded_neighbours_Å": {"Ga90": "N74 1.95, N78 1.95, N81 1.98, S113 2.39"}, "bonds_that_tie_it_to_the_surface_Å": {"Ga90": [1.95, 1.95, 1.98]}, "ligands'_bonds_to_metal_atoms_Å": ["SCH₃: S113–Ga90 2.39, S113–Ga93 2.38", "SCH₃: S118–Ga87 2.40, S118–Ga88 2.41, S118–Ga90 2.87"], "rise_from_its_starting_place_Å": -0.05, "bader_charges_e": {"Ga90": 1.6, "S113": -0.49, "S118": -0.52, "sum over the ligands": -0.72}, "gap_eV": {"r²SCAN+rVV10": 2.81, "HSE06-D3(BJ)": 3.48}, "band_edges_from_the_vacuum_eV": {"r²SCAN+rVV10": {"highest_filled": -6.72, "lowest_empty": -3.91}, "HSE06-D3(BJ)": {"highest_filled": -7.25, "lowest_empty": -3.77}}, "dipole_e_Å": -1.46, "positions_Å": "N74 3.67 0.02 14.72; N78 3.67 3.11 14.74; N81 6.49 1.67 14.64; Ga87 1.84 0.06 15.41; Ga88 1.83 3.10 15.42; Ga90 4.66 1.56 15.39; Ga93 7.27 0.02 15.43; S113 6.15 1.14 17.20; C114 5.79 0.52 18.86; H115 4.75 0.75 19.08; H116 5.96 -0.56 18.89; H117 6.46 1.04 19.55; S118 2.42 1.56 17.19; C119 1.67 1.58 18.84; H120 2.44 1.90 19.54; H121 0.83 2.27 18.84; H122 1.33 0.57 19.06"}, {"state": "CH₃SH", "formula": "CH₄S", "bonded_neighbours_Å": {"H1": "S2 1.34"}, "bader_charges_e": {"H1": -0.06, "S2": 0.02}}, {"state": "HCl", "formula": "HCl", "bonded_neighbours_Å": {"H1": "Cl2 1.28"}, "bader_charges_e": {"H1": 0.29, "Cl2": -0.29}}]}, "run_times": ["r²SCAN+rVV10 relaxation in our DFT code, with the learned potential PET-MAD choosing the steps, 9 runs (114 to 122 atoms): 100 to 977 s each on 16 vCPUs (AMD EPYC, Intel Xeon).", "r²SCAN+rVV10 single point in our DFT code, with a search for lower electronic states, 9 runs (114 to 122 atoms): 146 to 404 s each on 16 vCPUs (AMD EPYC, AMD EPYC 9755, Intel Xeon, Intel Xeon 6975P-C).", "search for low forms with the learned potential PET-MAD and D3(BJ), 4 runs (114 to 122 atoms): 1,461 to 3,644 s each on 16 vCPUs (AMD EPYC).", "rev-vdW-DF2 single point in our DFT code, with a search for lower electronic states, 3 runs (114 to 122 atoms): 123 to 282 s each on 16 vCPUs (AMD EPYC, Intel Xeon).", "RPBE single point in our DFT code, with a search for lower electronic states, 3 runs (114 to 122 atoms): 95 to 263 s each on 16 vCPUs (AMD EPYC, Intel Xeon 6975P-C).", "HSE06-D3(BJ) single point in our DFT code, with a search for lower electronic states, 3 runs (114 to 122 atoms): 27 to 31 s each on one H100.", "ωB97M-V single point in our DFT code, with a search for lower electronic states, 3 runs (114 to 122 atoms): 77 to 79 s each on one H100.", "search for a molecule's low forms with the learned potential OrbMol-v2, 2 runs (2 to 6 atoms): 9 to 11 s each on 8 vCPUs (AMD EPYC).", "r²SCAN+rVV10 relaxation of a molecule in our DFT code, with the learned potential OrbMol-v2 choosing the steps, 2 runs (2 to 6 atoms): 13 to 18 s each on 16 vCPUs (AMD EPYC).", "r²SCAN+rVV10 single point of a molecule in our DFT code, with a search for lower electronic states, 2 runs (2 to 6 atoms): 37 to 41 s each on 8 vCPUs (AMD EPYC).", "rev-vdW-DF2 single point of a molecule in our DFT code, with a search for lower electronic states, 2 runs (2 to 6 atoms): 21 to 25 s each on 8 vCPUs (AMD EPYC).", "RPBE single point of a molecule in our DFT code, with a search for lower electronic states, 2 runs (2 to 6 atoms): 9 to 13 s each on 8 vCPUs (AMD EPYC).", "HSE06-D3(BJ) single point of a molecule in our DFT code, with a search for lower electronic states, 2 runs (2 to 6 atoms): 17 to 25 s each on 8 vCPUs (AMD EPYC).", "ωB97M-V single point of a molecule in our DFT code, with a search for lower electronic states, 2 runs (2 to 6 atoms): 60 to 85 s each on 8 vCPUs (AMD EPYC)."]}